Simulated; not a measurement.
{"formula": "WMoNiP3", "space_group": "C2/m", "property": "optical response and colour of a metal", "method": {"name": "r²SCAN", "program": "dft", "known_error": "In our tests on 21 metals, its reflectance near 633 nm missed the measured one by 4 percentage points in the median, but by 19 to 28 in copper, TiN and AuAl₂, and in an earlier test by 38 in VN."}, "notes": ["The spectrum is that of independent particles, without local fields or spin–orbit coupling. The free electrons' damping isn't calculated, but taken as 0.1 eV. The transitions between bands are smeared by 0.1 eV, and their lifetimes, which would smooth peaks and dips, are left out.", "A reflectance is a flat surface's at normal incidence, and the colour is that of its mirror reflection in daylight. They and ε are means over polarisations. The film is free-standing and has that mean ε, and the sunlight is AM1.5G. The sphere is far smaller than the wavelength, and a value for a range is a mean over photon energy.", "The lowest plasmon is taken as the first energy at which ε₁ rises through zero with an ε₂ under 2, or under 5 if that zero is sharp. The strongest peak of energy loss can lie far higher. Over 8 eV ε₁ often grazes zero, so the plasmon can be many eV wide, and another zero could have counted. Its energy hasn't been tested against measurement."], "values": {"unscreened_plasma_energy_of_free_electrons_eV": 2.65, "least_unscreened_plasma_energy_over_polarisations_eV": 2.28, "polarisation_of_plasmon_and_onset": "in the direction in which the crystal conducts best", "lowest_plasmon_eV": 22.91, "interband_onset_eV": null, "reflectance_percent": {"450 nm": 48, "550 nm": 52, "633 nm": 52, "650 nm": 52}, "permittivity_at_633_nm": {"ε1": 6.4, "ε2": 22}, "interband_ε2": {"0.5 eV": 62, "0.75 eV": 42, "1 eV": 34, "1.25 eV": 28, "1.5 eV": 22, "2 eV": 22, "3 eV": 14, "5 eV": 13}, "colour_CIELAB": {"L*": 77, "a*": -1, "b*": 4, "C*": 4}, "sunlight_absorbed_by_an_opaque_piece_percent": 46, "daylight_through_a_10_nm_film_percent": 21, "width_of_hyperbolic_range_eV": 0.0, "absorption_of_a_small_sphere_in_water_um2_per_um3": {"400 to 700 nm": 13, "700 to 1350 nm": 4.8}, "mean_interband_ε2_from_800_to_2500_nm": 35}, "structure": {"cell": {"a": 12.596, "b": 3.267, "c": 8.465, "beta": 105.19}, "sites": [["W", "4i", 0.1746, 0, 0.8738], ["Mo", "4i", 0.3235, 0, 0.6323], ["Ni", "2a", 0, 0, 0], ["Ni", "2d", 0, 0.5, 0.5], ["P", "4i", 0.0184, 0, 0.3101], ["P", "4i", 0.3177, 0, 0.3461], ["P", "4i", 0.3742, 0, 0.9385]], "relaxed_in": "r²SCAN", "starting_structure": "a calculated one, made by putting other elements into a structure from the Materials Project or the Crystallography Open Database and relaxing it with the learned potential PET-OMat"}, "ground_state": {"method": "r²SCAN", "program": "dft", "energy_above_hull_meV_per_atom": 66, "magnetic_order": "none"}, "notes_on_the_results": {"notes": ["The free electrons' plasma energy is 2.65 eV (3.1 at 34° from c, 2.5 at 49° from a and 2.3 along b). The plasmon is given for light polarised in the direction in which the crystal conducts best. That polarisation's ε₁ first rises through zero at 0.90 eV, but with an ε₂ of 41 that is too damped to count as a plasmon. The lowest zero that is sharp, or has little loss, is the plasmon at 22.91 eV.", "For light polarised in the direction in which the crystal conducts best, the ε₂ of the transitions between bands is already over 1 at 0.3 eV, the lowest energy that is looked at, so no onset is given. A clear window, in which it stays under 1 just above the plasmon, is looked for only where the plasmon lies under 5 eV.", "The absorption of a small sphere of it in water has no strong, clear peak between 0.5 and 5 eV, but rises to 34 μm² per μm³ by 5 eV. The sphere's plasmon needs ε₁ near −3.5 and a small ε₂.", "From 0.45 eV to 1.53 eV, ε₁ is negative for one polarisation and positive for another, and that is the widest of several such stretches. But to count as hyperbolic it has to be larger in size than ε₂ in both, and no such range is 0.05 eV wide. Within that stretch it comes nearest at 0.72 eV, where ε is −17 + 53i at 16° from a and 12 + 36i at 32° from c."]}, "run_times": {"this_property": ["r²SCAN single point with independent-particle optics (12 atoms, 400 k-points, 83 empty bands, k·p interpolation between the k-points): 1.8 min on one H100 GPU."]}}